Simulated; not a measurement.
{"formula": "CrSb(PO4)2", "space_group": "P2_1/m", "property": "infrared spectrum", "method": {"name": "r²SCAN+U (U = 1 eV on Cr), from the harmonic vibrations at Γ and the Born charges, with those charges from Berry phases, and with the electronic permittivity in HSE06", "program": "dft", "known_error": "In our tests of r²SCAN on 200 measured infrared and Raman lines of 41 crystals, half of the frequencies were within 1.6% and nine in ten within 7%, soft ones worst, but no intensity was compared with a measurement; none of those tests was on a magnet."}, "notes": ["In our tests HSE06's electronic permittivity was 5% below the measured one in MnO, and 7 to 25% below PBEsol+U's in four oxides.", "By symmetry, the optical modes are 22Ag + 14Bg, seen in Raman spectra alone; and 13Au + 20Bu, seen in infrared spectra alone.", "Only a few kinds of bond are examined in naming a mode's motion, so it may also stretch others.", "The lines are at their harmonic, transverse frequencies. Stability away from Γ wasn't calculated. Intensities are areas, averaged over directions and for a mole of the formula as it's written. A relative one has the largest as 100, and is null where symmetry forbids the line. Brackets give the direction of the field that is absorbed. Only the main shares of the kinetic energy are given.", "The values leave out spin–orbit coupling.", "The remaining notes are on the crystal's structure and ground state.", "In our tests on oxides, the gap in r²SCAN with a U missed measured ones by 0.5 eV on average, and was about as often too wide as too narrow.", "r²SCAN+U can choose the wrong magnetic order, or give one to a crystal that really has none."], "values": {"infrared_active_lines": 33, "strongest_line_cm-1": 1132, "its_intensity_km_per_mol": 2536, "total_intensity_km_per_mol": 11292, "highest_polar_longitudinal_frequency_cm-1": 1315, "lines": [{"frequency_cm-1": 58, "symmetry": "Ag", "relative_intensity": null, "raman_active": true, "kinetic_energy": "Sb 41%, O 32%"}, {"frequency_cm-1": 79, "symmetry": "Bg", "relative_intensity": null, "raman_active": true, "kinetic_energy": "Sb 64%, O 18%"}, {"frequency_cm-1": 106, "symmetry": "Ag", "relative_intensity": null, "raman_active": true, "kinetic_energy": "Sb 81%"}, {"frequency_cm-1": 119, "symmetry": "Bu (⊥ b)", "relative_intensity": 12, "raman_active": false, "kinetic_energy": "Sb 53%, O 29%"}, {"frequency_cm-1": 123, "symmetry": "Au (∥ b)", "relative_intensity": 7, "raman_active": false, "kinetic_energy": "Sb 47%, O 33%"}, {"frequency_cm-1": 147, "symmetry": "Ag", "relative_intensity": null, "raman_active": true, "kinetic_energy": "O 42%, Sb 30%, P 18%"}, {"frequency_cm-1": 148, "symmetry": "Bg", "relative_intensity": null, "raman_active": true, "kinetic_energy": "O 52%, Sb 28%"}, {"frequency_cm-1": 165, "symmetry": "Bu (⊥ b)", "relative_intensity": 2, "raman_active": false, "kinetic_energy": "O 50%, Sb 28%, P 17%"}, {"frequency_cm-1": 172, "symmetry": "Au (∥ b)", "relative_intensity": 6, "raman_active": false, "kinetic_energy": "O 77%"}, {"frequency_cm-1": 174, "symmetry": "Bg", "relative_intensity": null, "raman_active": true, "kinetic_energy": "O 94%", "motion": "turns PO₄ groups"}, {"frequency_cm-1": 180, "symmetry": "Bu (⊥ b)", "relative_intensity": 1, "raman_active": false, "kinetic_energy": "O 73%, Sb 18%", "motion": "turns PO₄ groups"}, {"frequency_cm-1": 181, "symmetry": "Ag", "relative_intensity": null, "raman_active": true, "kinetic_energy": "O 56%, Cr 16%"}, {"frequency_cm-1": 188, "symmetry": "Au (∥ b)", "relative_intensity": 2, "raman_active": false, "kinetic_energy": "O 86%", "motion": "turns PO₄ groups"}, {"frequency_cm-1": 195, "symmetry": "Bu (⊥ b)", "relative_intensity": 1, "raman_active": false, "kinetic_energy": "O 62%, P 17%, Sb 17%", "motion": "shifts PO₄ groups"}, {"frequency_cm-1": 198, "symmetry": "Ag", "relative_intensity": null, "raman_active": true, "kinetic_energy": "O 78%, P 20%"}, {"frequency_cm-1": 215, "symmetry": "Ag", "relative_intensity": null, "raman_active": true, "kinetic_energy": "O 70%"}, {"frequency_cm-1": 224, "symmetry": "Bg", "relative_intensity": null, "raman_active": true, "kinetic_energy": "O 72%, P 23%", "motion": "shifts PO₄ groups"}, {"frequency_cm-1": 231, "symmetry": "Bg", "relative_intensity": null, "raman_active": true, "kinetic_energy": "O 70%, Cr 17%"}, {"frequency_cm-1": 250, "symmetry": "Au (∥ b)", "relative_intensity": 3, "raman_active": false, "kinetic_energy": "O 97%", "motion": "turns PO₄ groups"}, {"frequency_cm-1": 259, "symmetry": "Au (∥ b)", "relative_intensity": 2, "raman_active": false, "kinetic_energy": "O 68%, Cr 30%", "motion": "turns PO₄ groups"}, {"frequency_cm-1": 265, "symmetry": "Ag", "relative_intensity": null, "raman_active": true, "kinetic_energy": "O 50%, Cr 33%, P 17%", "motion": "shifts PO₄ groups"}, {"frequency_cm-1": 270, "symmetry": "Bg", "relative_intensity": null, "raman_active": true, "kinetic_energy": "O 84%", "motion": "turns PO₄ groups"}, {"frequency_cm-1": 271, "symmetry": "Ag", "relative_intensity": null, "raman_active": true, "kinetic_energy": "O 55%, Cr 24%"}, {"frequency_cm-1": 272, "symmetry": "Bu (⊥ b)", "relative_intensity": 5, "raman_active": false, "kinetic_energy": "O 59%, Cr 26%"}, {"frequency_cm-1": 299, "symmetry": "Bu (⊥ b)", "relative_intensity": 2, "raman_active": false, "kinetic_energy": "O 51%, P 25%, Cr 22%", "motion": "shifts PO₄ groups"}, {"frequency_cm-1": 318, "symmetry": "Bg", "relative_intensity": null, "raman_active": true, "kinetic_energy": "O 61%, Cr 33%", "motion": "stretches Cr–O"}, {"frequency_cm-1": 327, "symmetry": "Au (∥ b)", "relative_intensity": 20, "raman_active": false, "kinetic_energy": "O 69%, Cr 25%", "motion": "stretches Cr–O"}, {"frequency_cm-1": 346, "symmetry": "Bu (⊥ b)", "relative_intensity": 14, "raman_active": false, "kinetic_energy": "O 51%, Cr 30%"}, {"frequency_cm-1": 354, "symmetry": "Ag", "relative_intensity": null, "raman_active": true, "kinetic_energy": "O 76%"}, {"frequency_cm-1": 355, "symmetry": "Bg", "relative_intensity": null, "raman_active": true, "kinetic_energy": "O 91%"}, {"frequency_cm-1": 365, "symmetry": "Au (∥ b)", "relative_intensity": 7, "raman_active": false, "kinetic_energy": "O 96%", "motion": "bends PO₄ groups"}, {"frequency_cm-1": 371, "symmetry": "Ag", "relative_intensity": null, "raman_active": true, "kinetic_energy": "Cr 46%, O 23%, P 23%"}, {"frequency_cm-1": 372, "symmetry": "Au (∥ b)", "relative_intensity": 3, "raman_active": false, "kinetic_energy": "O 90%"}, {"frequency_cm-1": 384, "symmetry": "Bu (⊥ b)", "relative_intensity": 21, "raman_active": false, "kinetic_energy": "O 49%, Cr 48%"}, {"frequency_cm-1": 385, "symmetry": "Bg", "relative_intensity": null, "raman_active": true, "kinetic_energy": "O 99%", "motion": "bends PO₄ groups"}, {"frequency_cm-1": 437, "symmetry": "Bg", "relative_intensity": null, "raman_active": true, "kinetic_energy": "O 90%", "motion": "stretches Cr–O"}, {"frequency_cm-1": 444, "symmetry": "Au (∥ b)", "relative_intensity": 1, "raman_active": false, "kinetic_energy": "O 90%", "motion": "bends PO₄ groups"}, {"frequency_cm-1": 469, "symmetry": "Ag", "relative_intensity": null, "raman_active": true, "kinetic_energy": "O 78%", "motion": "bends PO₄ groups"}, {"frequency_cm-1": 473, "symmetry": "Bu (⊥ b)", "relative_intensity": 5, "raman_active": false, "kinetic_energy": "O 85%", "motion": "bends PO₄ groups"}, {"frequency_cm-1": 491, "symmetry": "Ag", "relative_intensity": null, "raman_active": true, "kinetic_energy": "O 91%", "motion": "bends PO₄ groups"}, {"frequency_cm-1": 500, "symmetry": "Au (∥ b)", "relative_intensity": 8, "raman_active": false, "kinetic_energy": "O 66%, P 30%", "motion": "bends PO₄ groups"}, {"frequency_cm-1": 512, "symmetry": "Bu (⊥ b)", "relative_intensity": 7, "raman_active": false, "kinetic_energy": "O 91%", "motion": "bends PO₄ groups"}, {"frequency_cm-1": 524, "symmetry": "Au (∥ b)", "relative_intensity": 12, "raman_active": false, "kinetic_energy": "O 72%, P 26%", "motion": "bends PO₄ groups"}, {"frequency_cm-1": 526, "symmetry": "Bu (⊥ b)", "relative_intensity": 1, "raman_active": false, "kinetic_energy": "O 81%, P 18%", "motion": "bends PO₄ groups"}, {"frequency_cm-1": 540, "symmetry": "Ag", "relative_intensity": null, "raman_active": true, "kinetic_energy": "O 78%, P 20%", "motion": "bends PO₄ groups"}, {"frequency_cm-1": 542, "symmetry": "Bg", "relative_intensity": null, "raman_active": true, "kinetic_energy": "O 75%, P 25%", "motion": "bends PO₄ groups"}, {"frequency_cm-1": 552, "symmetry": "Bg", "relative_intensity": null, "raman_active": true, "kinetic_energy": "O 77%, P 19%", "motion": "bends PO₄ groups"}, {"frequency_cm-1": 563, "symmetry": "Bu (⊥ b)", "relative_intensity": 0, "raman_active": false, "kinetic_energy": "O 64%, P 27%", "motion": "bends PO₄ groups"}, {"frequency_cm-1": 576, "symmetry": "Ag", "relative_intensity": null, "raman_active": true, "kinetic_energy": "O 70%, P 22%", "motion": "bends PO₄ groups"}, {"frequency_cm-1": 628, "symmetry": "Bu (⊥ b)", "relative_intensity": 22, "raman_active": false, "kinetic_energy": "O 73%, P 26%", "motion": "bends PO₄ groups"}, {"frequency_cm-1": 631, "symmetry": "Ag", "relative_intensity": null, "raman_active": true, "kinetic_energy": "O 73%, P 25%", "motion": "bends PO₄ groups"}, {"frequency_cm-1": 663, "symmetry": "Bu (⊥ b)", "relative_intensity": 6, "raman_active": false, "kinetic_energy": "O 72%, P 24%", "motion": "bends PO₄ groups"}, {"frequency_cm-1": 667, "symmetry": "Ag", "relative_intensity": null, "raman_active": true, "kinetic_energy": "O 76%, P 21%", "motion": "bends PO₄ groups"}, {"frequency_cm-1": 823, "symmetry": "Au (∥ b)", "relative_intensity": 30, "raman_active": false, "kinetic_energy": "O 60%, P 38%", "motion": "stretches P–O antisymmetrically"}, {"frequency_cm-1": 826, "symmetry": "Bg", "relative_intensity": null, "raman_active": true, "kinetic_energy": "O 60%, P 39%", "motion": "stretches P–O antisymmetrically"}, {"frequency_cm-1": 874, "symmetry": "Bu (⊥ b)", "relative_intensity": 14, "raman_active": false, "kinetic_energy": "O 85%, P 15%", "motion": "stretches P–O"}, {"frequency_cm-1": 883, "symmetry": "Ag", "relative_intensity": null, "raman_active": true, "kinetic_energy": "O 81%, P 18%", "motion": "stretches P–O"}, {"frequency_cm-1": 932, "symmetry": "Au (∥ b)", "relative_intensity": 42, "raman_active": false, "kinetic_energy": "O 60%, P 40%", "motion": "stretches P–O antisymmetrically"}, {"frequency_cm-1": 943, "symmetry": "Bg", "relative_intensity": null, "raman_active": true, "kinetic_energy": "O 57%, P 43%", "motion": "stretches P–O antisymmetrically"}, {"frequency_cm-1": 955, "symmetry": "Bu (⊥ b)", "relative_intensity": 7, "raman_active": false, "kinetic_energy": "O 90%", "motion": "stretches P–O"}, {"frequency_cm-1": 961, "symmetry": "Ag", "relative_intensity": null, "raman_active": true, "kinetic_energy": "O 82%, P 17%", "motion": "stretches P–O"}, {"frequency_cm-1": 1004, "symmetry": "Bu (⊥ b)", "relative_intensity": 46, "raman_active": false, "kinetic_energy": "O 73%, P 27%", "motion": "stretches P–O antisymmetrically"}, {"frequency_cm-1": 1006, "symmetry": "Ag", "relative_intensity": null, "raman_active": true, "kinetic_energy": "O 75%, P 24%", "motion": "stretches P–O antisymmetrically"}, {"frequency_cm-1": 1049, "symmetry": "Ag", "relative_intensity": null, "raman_active": true, "kinetic_energy": "O 75%, P 24%", "motion": "stretches P–O antisymmetrically"}, {"frequency_cm-1": 1053, "symmetry": "Bu (⊥ b)", "relative_intensity": 23, "raman_active": false, "kinetic_energy": "O 73%, P 27%", "motion": "stretches P–O antisymmetrically"}, {"frequency_cm-1": 1087, "symmetry": "Ag", "relative_intensity": null, "raman_active": true, "kinetic_energy": "O 65%, P 35%", "motion": "stretches P–O antisymmetrically"}, {"frequency_cm-1": 1132, "symmetry": "Bu (⊥ b)", "relative_intensity": 100, "raman_active": false, "kinetic_energy": "O 61%, P 38%", "motion": "stretches P–O antisymmetrically"}, {"frequency_cm-1": 1214, "symmetry": "Ag", "relative_intensity": null, "raman_active": true, "kinetic_energy": "O 56%, P 44%", "motion": "stretches P–O antisymmetrically"}, {"frequency_cm-1": 1279, "symmetry": "Bu (⊥ b)", "relative_intensity": 13, "raman_active": false, "kinetic_energy": "O 59%, P 41%", "motion": "stretches P–O antisymmetrically"}]}, "structure": {"cell": {"a": 4.828, "b": 5.802, "c": 10.993, "beta": 100.65}, "sites": [["Cr", "2e", 0.0476, 0.25, 0.3037], ["Sb", "2e", 0.4941, 0.25, 0.7704], ["P", "2e", 0.5609, 0.25, 0.126], ["P", "2e", 0.8854, 0.25, 0.5706], ["O", "2e", 0.2082, 0.25, 0.6126], ["O", "2e", 0.2805, 0.25, 0.1702], ["O", "2e", 0.5434, 0.25, 0.9904], ["O", "2e", 0.8181, 0.25, 0.4305], ["O", "4f", 0.2469, 0.5461, 0.8062], ["O", "4f", 0.244, 0.537, 0.3744]], "relaxed_in": "r²SCAN+U (U = 1 eV on Cr)", "starting_structure": "a calculated one from the Materials Project"}, "ground_state": {"method": "r²SCAN+U", "program": "dft", "energy_above_hull_meV_per_atom": 83, "magnetic_order": "antiferromagnetic"}, "notes_on_the_results": {"notes": ["The Born charges, as means over directions and each element's atoms, are 3.49 for Cr, 4.54 for Sb, 3.86 for P and −1.97 for O. A line's dipole needn't follow from the mean Born charges, since their principal values run from −3.91 to −0.85 for O."]}, "run_times": {"this_property": ["r²SCAN+U finite-difference Γ-point phonons with their ground state (48 atoms, 32 k-points, spin-polarised): 44 min on 16 vCPUs (Intel Xeon).", "r²SCAN+U single point with Berry-phase polarisation, 45 runs (48 atoms, 45 k-points, spin-polarised): 20 s to 4.0 min each on 16 vCPUs (Intel Xeon), summing to 75 min.", "HSE06 single point (48 atoms, 12 k-points, spin-polarised): 88 s on 16 vCPUs (Intel Xeon).", "HSE06 DFPT permittivity and Born charges with their ground state (48 atoms, 12 k-points, further k-points of its own for the field's response, spin-polarised): 21 min on 32 vCPUs (Intel Xeon).", "Together these used 43 vCPU-hours."]}}